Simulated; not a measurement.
{"formula": "CsYCdI6", "space_group": "P312", "property": "electric field gradients and quadrupole couplings", "method": {"name": "r²SCAN+rVV10", "program": "dft", "known_error": "In our tests on 74 crystals, 83 quadrupole couplings of various elements lay typically 10% from the measured ones, and within 25% four times in five, though small ones can be far off."}, "notes": ["The gradients are for atoms at rest. Vzz is the tensor's principal value of largest size. A coupling is the size of eQVzz/h, for the isotope's tabulated quadrupole moment Q (Stone, IAEA, INDC(NDS)-0833, 2021).", "Spin–orbit coupling is left out, which can move the gradients at and beside I. In our tests it moved some heavy elements' by next to nothing, and Bi's in Bi₂Se₃ by over half.", "The remaining notes are on the crystal's structure and ground state.", "The gap of a halide in r²SCAN+rVV10 is typically 25 to 35% too narrow, by our tests.", "With spin–orbit coupling a gap in r²SCAN+rVV10 is usually too narrow, so it needn't be nearer the real one than the gap without."], "values": {"sites": {"Cs": {"Vzz_1e21_V_per_m2": -3.97, "asymmetry": 0.0, "isotope": "133Cs", "quadrupole_coupling_size_MHz": 0.329, "highest_NQR_line_MHz": 0.071}, "Y": {"Vzz_1e21_V_per_m2": -0.187, "asymmetry": 0.0}, "Cd": {"Vzz_1e21_V_per_m2": -0.67, "asymmetry": 0.0}, "I": {"Vzz_1e21_V_per_m2": -19.4, "asymmetry": 0.51, "Vzz_axis": "at 89° to its shortest bond (to Cd)", "isotope": "127I", "quadrupole_coupling_size_MHz": 322, "highest_NQR_line_MHz": 92.3}}}, "structure": {"cell": {"a": 7.696, "c": 8.527}, "sites": [["Cs", "1a", 0, 0, 0], ["Y", "1d", "1/3", "2/3", 0.5], ["Cd", "1f", "2/3", "1/3", 0.5], ["I", "6l", 0.3668, 0.0033, 0.705]], "relaxed_in": "r²SCAN+rVV10", "starting_structure": "a calculated one from the Alexandria database"}, "ground_state": {"method": "r²SCAN+rVV10", "program": "dft", "energy_above_hull_meV_per_atom": 55, "magnetic_order": "none"}, "notes_on_the_results": {"notes": ["By Löwdin's projections, I's p orbital along the axis of Vzz holds 1.90 electrons, and the two across it 1.77 each on average. These counts move charge from anions to cations, so they compare only between sites with like neighbours, and to about 0.03 electron. In our tests an imbalance of under 0.2 electron followed the gradient poorly."]}, "run_times": {"this_property": ["r²SCAN+rVV10 single point with electric field gradients (9 atoms, 5×5×5 k-mesh): 41 s on 4 vCPUs (Intel Xeon).", "r²SCAN+rVV10 single point (9 atoms, 5×5×5 k-mesh): 67 s on 4 vCPUs (Intel Xeon).", "Together these used 7.2 vCPU-minutes."]}}